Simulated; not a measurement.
{"formula": "KNaPbCl6", "space_group": "P-31c", "property": "orbital make-up of the electronic states", "method": {"name": "r²SCAN+rVV10, with Löwdin's projections of the states", "program": "our DFT code", "known_error": "In our tests on 61 crystals, our DFT code and VASP agreed within 0.05 eV on a centre and 1 point on a share nine times in ten, but another choice of orbitals often changes a share by 10 to 60% of itself, and typically moves a centre by 0.1 eV, or by 0.3 for an early metal's d and 0.7 for a metal's p."}, "notes": ["Our DFT code projects the states on free atoms' orbitals, made orthogonal by Löwdin's method, and our own script averages over energy, so counts and shares are approximate.", "A shell's centre is the mean energy of the middle 80% of its filled states, over all its element's atoms, and its marks are the means around their 10% and 90% points. Its count includes its share of the bonds, so a formally empty shell has one too.", "Energies are from the valence-band top, and states are counted down to −17 eV. A shell may have gaps between its marks, so its centre is a mean and needn't be a level. Weight in a distant band can pull a mark far out, and the centre too.", "The shares of the highest filled and the lowest empty state are means over any states that are degenerate with them. Those within 0.3 eV can differ, since a flatter band nearby can outweigh that state.", "The rest of the states lies in shells that aren't named, such as most elements' outer s, or in no orbital, as between the atoms. Most metals' empty p shells aren't projected on, so their neighbours' counts and shares take in part of that weight.", "These states are calculated without spin–orbit coupling, which would split Pb 6p.", "The remaining notes are on the crystal's structure and ground state.", "The gap of a halide in r²SCAN+rVV10 is typically 25 to 35% too narrow, by our tests."], "structure": {"cell": {"a": 6.946, "c": 12.809}, "sites": [["K", "2b", 0, 0, 0], ["Na", "2c", "1/3", "2/3", 0.25], ["Pb", "2d", "2/3", "1/3", 0.25], ["Cl", "12i", 0.0241, 0.3803, 0.6345]], "relaxed_in": "r²SCAN+rVV10", "starting_structure": "a calculated one from the Alexandria database"}, "values": {"filled_shells": {"K 3p": {"electrons_per_atom": 6.0, "centre_eV": -10.84, "lower_mark_eV": -10.9, "upper_mark_eV": -10.8}, "Pb 6s": {"electrons_per_atom": 1.3, "centre_eV": -7.4, "lower_mark_eV": -14.0, "upper_mark_eV": -6.5}, "Pb 6p": {"electrons_per_atom": 1.6, "centre_eV": null, "lower_mark_eV": null, "upper_mark_eV": -2.5}, "Cl 3p": {"electrons_per_atom": 5.5, "centre_eV": -0.88, "lower_mark_eV": -2.5, "upper_mark_eV": -0.1}}, "shares_within_0.3_eV_of_the_valence_band_top_percent": {"Cl 3p": 99}, "shares_within_0.3_eV_of_the_conduction_band_bottom_percent": {"Cl 3p": 63, "Pb 6s": 33, "the rest": 4}, "shares_of_the_highest_filled_state_percent": {"Cl 3p": 100}, "shares_of_the_lowest_empty_state_percent": {"Cl 3p": 57, "Pb 6s": 31, "the rest": 11}}, "ground_state": {"method": "r²SCAN+rVV10", "program": "our DFT code", "energy_above_hull_meV_per_atom": 37, "magnetic_order": "none"}, "notes_on_the_results": {"notes": ["Part of Pb 6p lies far down, among the s bands, which pull its lower mark down to −13.4 eV, and can pull its centre too, which comes out at −5.86 eV, so neither is given as a value.", "The highest energy at which K 3p holds most of the states is −10.79 eV, and the next band begins 4.15 eV above that."]}, "run_times": {"this_property": ["Our DFT code, r²SCAN+rVV10 single point with density of states (18 atoms, 48 k-points, 405-point k-mesh for the density of states): 27 s on 16 vCPUs (Intel Xeon)."]}}